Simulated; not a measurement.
{"series": "The Ge–Nb system: Hall coefficients", "what_changes": "the structure, and the share of Nb where the formulas differ", "about": "These values are gathered from the members' own records, and the series may have further members that aren't given here. A pair of members is compared in the methods that have both. The methods disagree on it if two put it in opposite orders, each by more than any stated margin, and it's otherwise too close to tell if one is within that margin. Signs are counted likewise. A percentage is null where the mean size is within the margin. Agreement between methods doesn't show that they're right.", "quantities": [{"quantity": "the mean weak-field Hall coefficient at 295 K, for equal mean free paths, in 1e-10 m³/C", "methods_and_checks": ["Plane-wave PAW DFT, on perfect crystals at zero pressure, some of which may really be disordered, or stable only at another pressure or temperature. The main method is r²SCAN. Every method takes the main one's 0 K lattice. The transport is semiclassical, and the scattering isn't calculated: all states are assumed to have equal paths. The mean is a third of the Hall tensor's trace, and is negative for electrons. Our Hall coefficients missed their lab check, which was fixed beforehand for equal paths. In 15 nonmagnetic compounds at room temperature, two of them silicides and none an aluminide, the main method's differed from the measured ones by a median 59%, with one sign wrong, and 5 of 14 elements' signs were wrong too. For equal times the compounds' differed by 57%, with no sign wrong. With the phonons' own scattering they differed by 39%, with no sign wrong, in the 14 that gave a value. Most of the measurements are of films or were read off figures, and three doubtful ones were left out. Other studies of three of our worst misses, which we looked for only afterwards, differ from those used by up to tenfold and lie nearer to ours, so these figures may overstate our errors up to twofold."], "members": [{"member": "NbGe2 (P6_222)", "r²SCAN": 2.61, "PBEsol": 2.35, "LAK": 2.31, "HSE06": 2.42, "r²SCAN with spin–orbit coupling": 2.59}, {"member": "Nb5Ge3 (I4/mcm)", "note": "In HSE06 the program warned of a possible lower state, with a gap or unpaired spins, though true metals can get that warning too. None was searched for. In r²SCAN its bands' parts of the mean Hall coefficient for equal paths nearly cancel, so unequal scattering could change even its sign. In HSE06 the Hall tensor's terms change sharply with energy, which our row of energies may not resolve, so at 295 K it may be 10% off or more.", "r²SCAN": -3.85, "PBEsol": -4.61, "LAK": -3.18, "HSE06": -1.36, "r²SCAN with spin–orbit coupling": -3.65}, {"member": "Nb5Ge3 (P6_3/mcm)", "note": "In HSE06 the program warned of a possible lower state, with a gap or unpaired spins, though true metals can get that warning too. None was searched for. The mean Hall coefficient's sign depends on the scattering: r²SCAN's for equal paths is the opposite of that for equal times, and so may be wrong.", "r²SCAN": 3.41, "PBEsol": 4.83, "LAK": 1.06, "HSE06": -0.153, "r²SCAN with spin–orbit coupling": 3.16}], "agreement": {"margin": 0.05, "all methods": {"on_each_member's_sign": {"agree": 2, "disagree": 1}, "on_each_pair's_order": {"agree": 2, "disagree": 1}}, "PBEsol against r²SCAN": {"on_each_member's_sign": {"agree": 3, "disagree": 0}, "on_each_pair's_order": {"agree": 3, "disagree": 0}, "mean_difference": 0.133, "mean_absolute_difference_as_percent_of_the_mean_size": 24.7, "mean_absolute_difference_in_changes_between_members_as_percent_of_their_mean_size": 30.0}, "LAK against r²SCAN": {"on_each_member's_sign": {"agree": 3, "disagree": 0}, "on_each_pair's_order": {"agree": 2, "disagree": 1}, "mean_difference": -0.66, "mean_absolute_difference_as_percent_of_the_mean_size": 33.6, "mean_absolute_difference_in_changes_between_members_as_percent_of_their_mean_size": 41.6}, "HSE06 against r²SCAN": {"on_each_member's_sign": {"agree": 2, "disagree": 1}, "on_each_pair's_order": {"agree": 2, "disagree": 1}, "mean_difference": -0.421, "mean_absolute_difference_as_percent_of_the_mean_size": 63.3, "mean_absolute_difference_in_changes_between_members_as_percent_of_their_mean_size": 83.4}, "r²SCAN with spin–orbit coupling against r²SCAN": {"on_each_member's_sign": {"agree": 3, "disagree": 0}, "on_each_pair's_order": {"agree": 3, "disagree": 0}, "mean_difference": -0.0233, "mean_absolute_difference_as_percent_of_the_mean_size": 4.8, "mean_absolute_difference_in_changes_between_members_as_percent_of_their_mean_size": 6.2}}}, {"quantity": "the mean weak-field Hall coefficient at 295 K, for equal relaxation times, in 1e-10 m³/C", "methods_and_checks": ["Plane-wave PAW DFT, on perfect crystals at zero pressure, some of which may really be disordered, or stable only at another pressure or temperature. The main method is r²SCAN. Every method takes the main one's 0 K lattice. The transport is semiclassical, and the scattering isn't calculated: all states are assumed to have equal times. The mean is a third of the Hall tensor's trace, and is negative for electrons. Our Hall coefficients missed their lab check, which was fixed beforehand for equal paths. In 15 nonmagnetic compounds at room temperature, two of them silicides and none an aluminide, the main method's differed from the measured ones by a median 59%, with one sign wrong, and 5 of 14 elements' signs were wrong too. For equal times the compounds' differed by 57%, with no sign wrong. With the phonons' own scattering they differed by 39%, with no sign wrong, in the 14 that gave a value. Most of the measurements are of films or were read off figures, and three doubtful ones were left out. Other studies of three of our worst misses, which we looked for only afterwards, differ from those used by up to tenfold and lie nearer to ours, so these figures may overstate our errors up to twofold."], "members": [{"member": "NbGe2 (P6_222)", "r²SCAN": 1.38, "PBEsol": 1.17, "LAK": 1.38, "HSE06": 1.33, "r²SCAN with spin–orbit coupling": 1.32}, {"member": "Nb5Ge3 (I4/mcm)", "note": "In HSE06 the program warned of a possible lower state, with a gap or unpaired spins, though true metals can get that warning too. None was searched for. In r²SCAN its bands' parts of the mean Hall coefficient for equal paths nearly cancel, so unequal scattering could change even its sign. In HSE06 the Hall tensor's terms change sharply with energy, which our row of energies may not resolve, so at 295 K it may be 10% off or more.", "r²SCAN": -9.19, "PBEsol": -9.32, "LAK": -9.47, "HSE06": -8.81, "r²SCAN with spin–orbit coupling": -10.3}, {"member": "Nb5Ge3 (P6_3/mcm)", "note": "In HSE06 the program warned of a possible lower state, with a gap or unpaired spins, though true metals can get that warning too. None was searched for. The mean Hall coefficient's sign depends on the scattering: r²SCAN's for equal paths is the opposite of that for equal times, and so may be wrong.", "r²SCAN": -1.82, "PBEsol": 0.462, "LAK": -5.51, "HSE06": -7.62, "r²SCAN with spin–orbit coupling": -3.62}], "agreement": {"margin": 0.05, "all methods": {"on_each_member's_sign": {"agree": 2, "disagree": 1}, "on_each_pair's_order": {"agree": 3, "disagree": 0}}, "PBEsol against r²SCAN": {"on_each_member's_sign": {"agree": 2, "disagree": 1}, "on_each_pair's_order": {"agree": 3, "disagree": 0}, "mean_difference": 0.647, "mean_absolute_difference_as_percent_of_the_mean_size": 21.2, "mean_absolute_difference_in_changes_between_members_as_percent_of_their_mean_size": 23.6}, "LAK against r²SCAN": {"on_each_member's_sign": {"agree": 3, "disagree": 0}, "on_each_pair's_order": {"agree": 3, "disagree": 0}, "mean_difference": -1.32, "mean_absolute_difference_as_percent_of_the_mean_size": 32.0, "mean_absolute_difference_in_changes_between_members_as_percent_of_their_mean_size": 34.9}, "HSE06 against r²SCAN": {"on_each_member's_sign": {"agree": 3, "disagree": 0}, "on_each_pair's_order": {"agree": 3, "disagree": 0}, "mean_difference": -1.82, "mean_absolute_difference_as_percent_of_the_mean_size": 50.3, "mean_absolute_difference_in_changes_between_members_as_percent_of_their_mean_size": 58.5}, "r²SCAN with spin–orbit coupling against r²SCAN": {"on_each_member's_sign": {"agree": 3, "disagree": 0}, "on_each_pair's_order": {"agree": 3, "disagree": 0}, "mean_difference": -0.99, "mean_absolute_difference_as_percent_of_the_mean_size": 24.0, "mean_absolute_difference_in_changes_between_members_as_percent_of_their_mean_size": 16.5}}}, {"quantity": "the transverse magnetoresistance at 295 K, in 10 T and for a path of 10 nm, in %", "methods_and_checks": ["Plane-wave PAW DFT, on perfect crystals at zero pressure, some of which may really be disordered, or stable only at another pressure or temperature. The main method is r²SCAN. Every method takes the main one's 0 K lattice. The transport is semiclassical, and the scattering isn't calculated: all states are assumed to have equal paths. It's a mean over three axes at right angles, and has no lab check."], "members": [{"member": "NbGe2 (P6_222)", "r²SCAN": 1.3, "PBEsol": 1.3, "LAK": 1.2, "HSE06": 1.2, "r²SCAN with spin–orbit coupling": 1.3}, {"member": "Nb5Ge3 (I4/mcm)", "note": "In HSE06 the program warned of a possible lower state, with a gap or unpaired spins, though true metals can get that warning too. None was searched for.", "r²SCAN": 4.4, "PBEsol": 4.2, "LAK": 4.6, "HSE06": 4.5, "r²SCAN with spin–orbit coupling": 3.6}, {"member": "Nb5Ge3 (P6_3/mcm)", "note": "In HSE06 the program warned of a possible lower state, with a gap or unpaired spins, though true metals can get that warning too. None was searched for.", "r²SCAN": 4.9, "PBEsol": 5.3, "LAK": 4.8, "HSE06": 4.5, "r²SCAN with spin–orbit coupling": 4.1}], "agreement": {"margin": 0.01, "all methods": {"on_each_member's_sign": {"agree": 3, "disagree": 0}, "on_each_pair's_order": {"agree": 2, "disagree": 0, "too_close_to_tell": 1}}, "PBEsol against r²SCAN": {"on_each_member's_sign": {"agree": 3, "disagree": 0}, "on_each_pair's_order": {"agree": 3, "disagree": 0}, "mean_difference": 0.0667, "mean_absolute_difference_as_percent_of_the_mean_size": 5.7, "mean_absolute_difference_in_changes_between_members_as_percent_of_their_mean_size": 16.7}, "LAK against r²SCAN": {"on_each_member's_sign": {"agree": 3, "disagree": 0}, "on_each_pair's_order": {"agree": 3, "disagree": 0}, "mean_difference": 0.0, "mean_absolute_difference_as_percent_of_the_mean_size": 3.8, "mean_absolute_difference_in_changes_between_members_as_percent_of_their_mean_size": 8.3}, "HSE06 against r²SCAN": {"on_each_member's_sign": {"agree": 3, "disagree": 0}, "on_each_pair's_order": {"agree": 2, "disagree": 0, "too_close_to_tell": 1}, "mean_difference": -0.133, "mean_absolute_difference_as_percent_of_the_mean_size": 5.7, "mean_absolute_difference_in_changes_between_members_as_percent_of_their_mean_size": 13.9}, "r²SCAN with spin–orbit coupling against r²SCAN": {"on_each_member's_sign": {"agree": 3, "disagree": 0}, "on_each_pair's_order": {"agree": 3, "disagree": 0}, "mean_difference": -0.533, "mean_absolute_difference_as_percent_of_the_mean_size": 15.1, "mean_absolute_difference_in_changes_between_members_as_percent_of_their_mean_size": 22.2}}}]}